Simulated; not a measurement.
{"formula": "Rb3NaRu2O8", "space_group": "P-3m1", "property": "electric field gradients and quadrupole couplings", "method": {"name": "r²SCAN", "program": "dft", "known_error": "In our tests on 74 crystals, none a known magnet or with a U, 83 quadrupole couplings lay typically 10% from the measured ones, but small ones can be far off, and in four salts with nearly degenerate d orbitals Fe's Mössbauer splittings were mostly 1.6 to 3 times too large."}, "notes": ["The gradients are for atoms at rest. Vzz is the tensor's principal value of largest size. A coupling is the size of eQVzz/h, for the isotope's tabulated quadrupole moment Q (Stone, IAEA, INDC(NDS)-0833, 2021). A site's number counts its element's sites in the structure's order.", "The gradients are those of the magnetic state, whose order, uneven filling of the orbitals or slight distortion can give a site a gradient or an asymmetry that the structure's symmetry forbids. Where it makes a site's atoms differ, the largest is given. An NQR line leaves out the hyperfine field of that order, which would split it.", "The remaining notes are on the crystal's structure and ground state.", "r²SCAN can choose the wrong magnetic order, or give one to a crystal that really has none."], "caution": "The crystal's structure or ground state is in some doubt; see the notes after the results.", "values": {"sites": {"Rb1": {"Vzz_1e21_V_per_m2": -5.5, "asymmetry": 0.0, "isotope": "87Rb", "quadrupole_coupling_size_MHz": 17.8, "highest_NQR_line_MHz": 8.88}, "Rb2": {"Vzz_1e21_V_per_m2": 0.27, "asymmetry": 0.24, "isotope": "87Rb", "quadrupole_coupling_size_MHz": 0.882, "highest_NQR_line_MHz": 0.445}, "Na": {"Vzz_1e21_V_per_m2": -0.42, "asymmetry": 0.0, "Vzz_axis": "along c", "isotope": "23Na", "quadrupole_coupling_size_MHz": 1.06, "highest_NQR_line_MHz": 0.531}, "Ru": {"Vzz_1e21_V_per_m2": 1.22, "asymmetry": 0.01, "isotope": "101Ru", "quadrupole_coupling_size_MHz": 13.6, "highest_NQR_line_MHz": 4.08}, "O1": {"Vzz_1e21_V_per_m2": 7.98, "asymmetry": 0.0, "isotope": "17O", "quadrupole_coupling_size_MHz": 4.94, "highest_NQR_line_MHz": 1.48}, "O2": {"Vzz_1e21_V_per_m2": 9.56, "asymmetry": 0.1, "isotope": "17O", "quadrupole_coupling_size_MHz": 5.92, "highest_NQR_line_MHz": 1.77}}}, "structure": {"cell": {"a": 6.053, "c": 7.913}, "sites": [["Rb", "1a", 0, 0, 0], ["Rb", "2d", "1/3", "2/3", 0.3469], ["Na", "1b", 0, 0, 0.5], ["Ru", "2d", "1/3", "2/3", 0.7821], ["O", "2d", "1/3", "2/3", 1.0025], ["O", "6i", 0.1771, 0.8229, 0.6935]], "relaxed_in": "r²SCAN", "starting_structure": "a calculated one from the Materials Project"}, "ground_state": {"method": "r²SCAN", "program": "dft", "energy_above_hull_meV_per_atom": 1, "magnetic_order": "antiferromagnetic"}, "notes_on_the_results": {"notes": ["The remaining notes are on the crystal's structure and ground state.", "Without a U, the gap in r²SCAN of a compound with moments on an open d shell can be several times too narrow.", "The ground state leaves out spin–orbit coupling, which is strong on Ru, and can change or remove the moments, and with them the order and any gap."]}, "run_times": {"this_property": ["r²SCAN single point with electric field gradients (28 atoms, 72 k-points, spin-polarised): 38 s on 16 vCPUs (AMD EPYC)."]}}